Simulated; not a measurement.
{"formula": "Ag2TiF7", "space_group": "C2/c", "property": "magnetic ground state among collinear orders", "method": {"name": "r²SCAN", "program": "dft", "known_error": "On insulators without a U in our tests, it told rightly whether a magnet has a net moment or is an antiferromagnet in 124 of 135, missed measured ordered moments by 0.4 μB on average, and gave an order to 9 of 22 that really have none. Its competing phases and elements may have used one too. Put on one zero, their energies agreed within 0.13 meV per atom in nine of ten, but about one magnetic run in fifty ended in another state."}, "notes": ["The moments are spins alone, and a site's is that within a sphere whose radius is about 0.4 of its atom's shortest bond.", "A label such as F1 counts that element's sites, in the structure's order."], "caution": "Some of these results are doubtful; see the notes after them.", "values": {"magnetic_order": "antiferromagnetic", "kind_of_order_is_decided_in_this_method": false, "net_moment_μB_per_formula_unit": 0.0, "site_moments_μB": {"Ag": [0.31, -0.31], "F1": [0.15, -0.15], "F4": [0.05, -0.05]}, "list_of_orders": [{"order": "the ground state's order (spins opposed in none of the Ag–Ag pairs at 3.68 Å, all at 3.83 Å and none at 4.10 Å)", "energy_meV_per_magnetic_atom": -0.4}, {"order": "parallel spins", "energy_meV_per_magnetic_atom": 0}, {"order": "spins opposed in half of the Ag–Ag pairs at 3.68 Å, all at 3.83 Å and none at 4.10 Å", "energy_meV_per_magnetic_atom": 1.1}, {"order": "spins opposed in half of the Ag–Ag pairs at 3.68 Å, half at 3.83 Å and none at 4.10 Å", "energy_meV_per_magnetic_atom": 1.1}, {"order": "spins opposed in all of the Ag–Ag pairs at 3.68 Å, none at 3.83 Å and all at 4.10 Å", "energy_meV_per_magnetic_atom": 79}]}, "structure": {"cell": {"a": 11.533, "b": 6.445, "c": 9.754, "beta": 134.93}, "sites": [["Ag", "8f", 0.1551, 0.1816, 0.2146], ["Ti", "4e", 0, 0.6255, 0.25], ["F", "4e", 0, 0.2785, 0.25], ["F", "8f", 0.1224, 0.4496, 1.0074], ["F", "8f", 0.0481, 0.1473, 0.672], ["F", "8f", 0.2034, 0.467, 0.8342]], "relaxed_in": "r²SCAN", "starting_structure": "a calculated one from the Alexandria database"}, "ground_state": {"method": "r²SCAN", "program": "dft", "energy_above_hull_meV_per_atom": 33}, "notes_on_the_results": {"notes": ["By their coarse meshes of k-points, the list's energies can be several meV off.", "The crystal's relaxation moved far from the starting structure.", "The magnetic order is undecided, since the lowest states are too close to rank with confidence. One of them has a net moment of 1.0 μB per formula unit, and the values are for another. Spins are parallel out to 3.68 Å, and opposed in all of the Ag–Ag pairs at 3.83 Å and in none at 4.10 Å. The spins form alternating (001) layers, 3.5 Å apart. The pairs that F bridges at over 140° are Ag–F–Ag at 4.10 Å (146°), all parallel.", "This is the lowest state found from 20 collinear starts. The list's distances and energies, per Ag, are from rougher runs with fewer k-points, on the structure relaxed from parallel spins. With the full k-points, and relaxed only where that promised a gain, this state lies 0.3 meV per Ag below parallel spins. Relaxing this order promised next to no gain, so its structure is the one to which the parallel start relaxed. The gap depends on the order: in r²SCAN and on the same k-points, another state, with a net moment of 1.0 μB per formula unit, has a gap that is 0.11 eV narrower. The list leaves out further states, from +1.3 up. In the list, the state at +79 is a metal.", "Without a U, the gap in r²SCAN of a compound with moments on an open d shell can be several times too narrow."]}}